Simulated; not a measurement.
{"formula": "CaPd3Au2", "space_group": "P6/mmm", "property": "optical response and colour of a metal", "method": {"name": "r²SCAN", "program": "dft", "known_error": "In our tests on 21 metals, its reflectance near 633 nm missed the measured one by 4 percentage points in the median, but by 19 to 28 in copper, TiN and AuAl₂, and in an earlier test by 38 in VN."}, "notes": ["The spectrum is that of independent particles, without local fields or spin–orbit coupling. The free electrons' damping isn't calculated, but taken as 0.1 eV. The transitions between bands are smeared by 0.1 eV, and their lifetimes, which would smooth peaks and dips, are left out.", "A reflectance is a flat surface's at normal incidence, and the colour is that of its mirror reflection in daylight. They and ε are means over polarisations. The film is free-standing and has that mean ε, and the sunlight is AM1.5G. The sphere is far smaller than the wavelength, and a value for a range is a mean over photon energy.", "r²SCAN puts the filled d bands of Au too high, so any transitions from them begin too low, in a true metal by some tenths of an eV.", "The lowest plasmon is taken as the first energy at which ε₁ rises through zero with an ε₂ under 2, or under 5 if that zero is sharp. The strongest peak of energy loss can lie far higher."], "values": {"unscreened_plasma_energy_of_free_electrons_eV": 4.57, "least_unscreened_plasma_energy_over_polarisations_eV": 3.89, "polarisation_of_plasmon_and_onset": "along c", "lowest_plasmon_eV": 7.3, "interband_onset_eV": null, "reflectance_percent": {"450 nm": 54, "550 nm": 60, "633 nm": 62, "650 nm": 62}, "permittivity_at_633_nm": {"ε1": -8.6, "ε2": 20}, "interband_ε2": {"0.5 eV": 41, "0.75 eV": 24, "1 eV": 27, "1.25 eV": 28, "1.5 eV": 27, "2 eV": 18, "3 eV": 9.6, "5 eV": 4.5}, "plasmonic_quality_−ε1/ε2_at_633_nm": 0.44, "colour_CIELAB": {"L*": 82, "a*": 0, "b*": 5, "C*": 5}, "sunlight_absorbed_by_an_opaque_piece_percent": 39, "daylight_through_a_10_nm_film_percent": 28, "width_of_hyperbolic_range_eV": 0.0, "absorption_of_a_small_sphere_in_water_um2_per_um3": {"400 to 700 nm": 19, "700 to 1350 nm": 4.7}, "mean_interband_ε2_from_800_to_2500_nm": 28}, "structure": {"cell": {"a": 5.392, "c": 4.516}, "sites": [["Ca", "1a", 0, 0, 0], ["Pd", "3g", 0.5, 0, 0.5], ["Au", "2c", "1/3", "2/3", 0]], "relaxed_in": "r²SCAN", "starting_structure": "a calculated one from the Alexandria database"}, "ground_state": {"method": "r²SCAN", "program": "dft", "energy_above_hull_meV_per_atom": 0, "magnetic_order": "none"}, "notes_on_the_results": {"notes": ["The free electrons' plasma energy is 4.57 eV (3.9 across c and 5.7 along c). The plasmon is given for light polarised along c, where the crystal conducts best. With the transitions between bands, the lowest plasmon lies at 7.30 eV, where that polarisation's ε₁ rises through zero and ε₂, with the free electrons' part, is 1.4. By axis, the lowest plasmons are: none under 8 eV (a zero at 0.77 eV is too damped) across c and 7.30 eV along c.", "Up to 8 eV, the mean ε₂ of the transitions between bands has a local peak of 33 at 1.1 eV. For light polarised along c, the ε₂ of the transitions between bands is already over 1 at 0.3 eV, the lowest energy that is looked at, so no onset is given. A clear window, in which it stays under 1 just above the plasmon, is looked for only where the plasmon lies under 5 eV.", "At 633 nm, by axis, ε is −4.4 + 17i across c and −17 + 25i along c. Depending on the polarisation, it reflects 57% across c and 72% along c, a contrast of 15 points.", "The absorption of a small sphere of it in water has no strong, clear peak between 0.5 and 5 eV, but rises to 87 μm² per μm³ by 5 eV. The sphere's plasmon needs ε₁ near −3.5 and a small ε₂.", "From 0.77 eV to 1.48 eV, ε₁ is negative for one polarisation and positive for another, and that is the widest of several such stretches. But to count as hyperbolic it has to be larger in size than ε₂ in both, and no such range is 0.05 eV wide. Within that stretch it comes nearest at 0.92 eV, where ε is 17 + 18i across c and −46 + 37i along c."]}, "run_times": {"this_property": ["r²SCAN single point with independent-particle optics (6 atoms, 640 k-points, 54 empty bands, k·p interpolation between the k-points): 17 min on 4 vCPUs (AMD EPYC)."]}}